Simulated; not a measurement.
{"formula": "Pd2RhO4", "space_group": "C2/m", "property": "magnetic ground state among collinear orders", "method": {"name": "r²SCAN", "program": "dft", "known_error": "On oxides and halides that come out as metals without a U in our tests, it told rightly whether a magnet has a net moment or is an antiferromagnet in 25 of 44, and gave moments to 32 of 38 that have no magnetic order. Its competing phases and elements may have used any of our builds. Put on one zero, their energies agreed within 0.13 meV per atom in nine of ten, but about one magnetic run in fifty ended in another state."}, "notes": ["The moments are spins alone, and a site's is that within a sphere whose radius is about 0.4 of its atom's shortest bond. That holds only a third to three quarters of a 4d or 5d ion's spin.", "A label such as O1 counts that element's sites, in the structure's order.", "Without a U, r²SCAN can turn an insulating oxide or halide with moments into a metal.", "r²SCAN can give a metal moments that are too large, or that the real one lacks, and can choose the wrong order."], "caution": "Some of these results are doubtful; see the notes after them.", "values": {"magnetic_order": "ferromagnetic", "kind_of_order_is_decided_in_this_method": false, "net_moment_μB_per_formula_unit": 0.97, "magnetisation_T": 0.15, "site_moments_μB": {"Rh": 0.38, "O1": 0.04, "O2": 0.18}, "spin_polarisation_at_fermi_level_percent": -40, "list_of_orders": [{"order": "parallel spins", "energy_meV_per_magnetic_atom": 0}, {"order": "spins opposed in none of the O2–O2 pairs at 2.45 Å, none of the Rh–Rh pairs at 3.12 Å, none at 4.37 Å, all of the O2–O2 pairs at 4.67 Å and all of the Rh–Rh pairs at 6.26 Å", "energy_meV_per_magnetic_atom": 1.0}, {"order": "spins opposed in none of the Rh–Rh pairs at 3.12 Å, all at 4.37 Å and none at 6.26 Å (0.1 μB on O)", "energy_meV_per_magnetic_atom": 6.6}]}, "structure": {"cell": {"a": 12.13, "b": 3.12, "c": 4.374, "beta": 109.97}, "sites": [["Pd", "4i", 0.2945, 0, 0.3422], ["Rh", "2a", 0, 0, 0], ["O", "4i", 0.153, 0, 0.9294], ["O", "4i", 0.4427, 0, 0.7086]], "relaxed_in": "r²SCAN", "starting_structure": "a calculated one from the Alexandria database"}, "ground_state": {"method": "r²SCAN", "program": "dft", "energy_above_hull_meV_per_atom": 109}, "notes_on_the_results": {"notes": ["By their coarse meshes of k-points, the list's energies can be several meV off.", "The polarisation is averaged over about 0.1 eV, and is negative since it favours the minority spin.", "The magnetic order is undecided, since the lowest states are too close to rank with confidence. One of them has opposed spins and no net moment, and the values are for another.", "This is the lowest state found from 11 collinear starts. The list's distances and energies, per Rh, are from rougher runs with fewer k-points, on the structure relaxed from parallel spins. With the two compared states relaxed and with the full k-points, the best other state lies 0.8 meV per Rh higher. The list leaves out further states, from +7.0 up.", "The majority spin has a gap of 0.38 eV, with the Fermi level within 0.05 eV of its lower edge.", "The ground state leaves out spin–orbit coupling, which is strong on Rh, and can change or remove the moments, and with them the order and any gap."]}}